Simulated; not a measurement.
{"formula": "Pb2(BO3)Br", "space_group": "P321", "property": "electric field gradients and quadrupole couplings", "method": {"name": "r²SCAN", "program": "dft", "known_error": "In our tests on 74 crystals, 83 quadrupole couplings of various elements lay typically 10% from the measured ones, and within 25% four times in five, though small ones can be far off."}, "notes": ["The gradients are for atoms at rest. Vzz is the tensor's principal value of largest size. A coupling is the size of eQVzz/h, for the isotope's tabulated quadrupole moment Q (Stone, IAEA, INDC(NDS)-0833, 2021).", "Spin–orbit coupling is left out, which can move the gradients at and beside Pb. In our tests it moved some heavy elements' by next to nothing, and Bi's in Bi₂Se₃ by over half.", "We haven't compared a gradient at Pb with measurement, so the known error doesn't cover it.", "The remaining notes are on the crystal's structure and ground state.", "The gap in r²SCAN is typically 20 to 30% too narrow, by our tests.", "With spin–orbit coupling a gap in r²SCAN is usually too narrow, so it needn't be nearer the real one than the gap without."], "structure": {"cell": {"a": 4.99, "c": 6.79}, "sites": [["Pb", "2d", "1/3", "2/3", 0.21], ["B", "1a", 0, 0, 0], ["O", "3e", 0.7238, 0, 0], ["Br", "1b", 0, 0, 0.5]], "relaxed_in": "r²SCAN", "starting_structure": "a calculated one from the Open Quantum Materials Database"}, "values": {"sites": {"Pb": {"Vzz_1e21_V_per_m2": -26.6, "asymmetry": 0.0}, "B": {"Vzz_1e21_V_per_m2": 2.66, "asymmetry": 0.0, "isotope": "11B", "quadrupole_coupling_size_MHz": 2.61, "highest_NQR_line_MHz": 1.31}, "O": {"Vzz_1e21_V_per_m2": -6.87, "asymmetry": 0.31, "isotope": "17O", "quadrupole_coupling_size_MHz": 4.25, "highest_NQR_line_MHz": 1.25}, "Br": {"Vzz_1e21_V_per_m2": -0.85, "asymmetry": 0.0, "Vzz_axis": "along c (towards a neighbouring B)", "isotope": "79Br", "quadrupole_coupling_size_MHz": 6.38, "highest_NQR_line_MHz": 3.19}}}, "ground_state": {"method": "r²SCAN", "program": "dft", "energy_above_hull_meV_per_atom": 0, "magnetic_order": "none"}, "notes_on_the_results": {"notes": ["By Löwdin's projections, Br's p orbital along the axis of Vzz holds 1.83 electrons, and the two across it 1.84 each on average. These counts move charge from anions to cations, so they compare only between sites with like neighbours, and to about 0.03 electron. In our tests an imbalance of under 0.2 electron followed the gradient poorly."]}, "run_times": {"this_property": ["r²SCAN single point with electric field gradients (7 atoms, 288 k-points): 5 s on 4 vCPUs (AMD EPYC).", "r²SCAN single point (7 atoms, 288 k-points): 12 s on 4 vCPUs (AMD EPYC).", "Together these used 68 vCPU-seconds."]}}